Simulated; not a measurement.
{"formula": "MgScON", "space_group": "P4/mmm", "property": "effective masses", "method": {"name": "r²SCAN without spin–orbit coupling or phonons, as the bare bands' conductivity masses, averaged over each edge's carriers at 300 K", "program": "The DFT code and BoltzTraP2 26.3.1", "known_error": "In our tests against HSE06 with spin–orbit coupling, r²SCAN's mean masses were 8% off for the electrons of 12 semiconductors and 13% off for the holes of nine, which were mostly too light."}, "notes": ["A carrier's mass is the harmonic mean over directions.", "The distance to the next band is the least at one k-point, among the states within 0.1 eV of the edge.", "The remaining notes are on the crystal's structure and ground state.", "The gap in r²SCAN is typically 20 to 30% too narrow, by our tests."], "structure": {"cell": {"a": 3.112, "c": 4.366}, "sites": [["Mg", "1a", 0, 0, 0], ["Sc", "1d", 0.5, 0.5, 0.5], ["O", "1c", 0.5, 0.5, 0], ["N", "1b", 0, 0, 0.5]], "relaxed_in": "r²SCAN", "starting_structure": "a calculated one from the Open Quantum Materials Database"}, "values": {"electron_mass_mₑ": 0.3, "electron_masses_by_direction_mₑ": {"in the ab plane": 0.2, "along c": 6.0}, "electron_density_of_states_mass_mₑ": 0.59, "effective_density_of_conduction_states_at_300_K_per_cm3": 1.1e+19, "conduction_bottom_at": "Γ", "distance_to_the_next_conduction_band_eV": 2.34, "hole_mass_mₑ": 0.38, "hole_masses_by_direction_mₑ": {"in the ab plane": 0.26, "along c": 5.5}, "hole_density_of_states_mass_mₑ": 1.1, "effective_density_of_valence_states_at_300_K_per_cm3": 2.9e+19, "valence_top_at": "Γ", "distance_to_the_next_valence_band_eV": 0.0}, "ground_state": {"method": "r²SCAN", "program": "dft", "energy_above_hull_meV_per_atom": 77, "magnetic_order": "none"}, "notes_on_the_results": {"notes": ["Two bands meet at the valence top, to within 5 meV."]}, "run_times": {"this_property": ["r²SCAN single point with band energies, 7 runs (4 atoms, 200 k-points): from 6 s (bands at 186 k-points) to 9 s (bands at 320 k-points) on 4 vCPUs (Intel Xeon), summing to 54 s.", "BoltzTraP2, band interpolation and Boltzmann transport (4 atoms, 3 bands, 466 irreducible k-points): 51 s on 4 vCPUs (AMD EPYC).", "Together these used 7.0 vCPU-minutes."]}}